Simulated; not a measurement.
{"formula": "La8PtZn2", "space_group": "C2/m", "property": "plasma frequency and Fermi velocity", "method": {"name": "r²SCAN", "program": "The DFT code and BoltzTraP2 26.3.1", "known_error": "In our tests on 28 metals, its plasma frequencies missed the measured ones by 13% in the median and were mostly too high, most of all in the magnets Fe and FeSn, at 1.7 and 2.6 times the measured."}, "notes": ["BoltzTraP2 interpolated the bands from 1332 irreducible k-points. The sums over the Fermi surface are at 300 K, without spin–orbit coupling. The plasma frequency is Drude's, unscreened. All electrons are taken to have one mean free path λ, which isn't calculated. Correlations that make electrons heavier are left out."], "structure": {"cell": {"a": 18.699, "b": 5.331, "c": 6.892, "beta": 99.84}, "sites": [["La", "4i", 0.0888, 0, 0.4334], ["La", "4i", 0.1583, 0, 0.9489], ["La", "4i", 0.2978, 0, 0.6874], ["La", "4i", 0.4714, 0, 0.2158], ["Pt", "2a", 0, 0, 0], ["Zn", "4i", 0.3031, 0, 0.2508]], "relaxed_in": "r²SCAN", "starting_structure": "a calculated one from the Alexandria database"}, "values": {"plasma_frequency_eV": 2.21, "rms_fermi_velocity_1e5_m_per_s": 2.45, "resistivity_times_mean_free_path_1e-16_ohm_m2": 26.7, "lowest_plasma_frequency_eV": 1.97, "highest_plasma_frequency_eV": 2.52, "resistivity_times_mean_free_path_along_best_axis_1e-16_ohm_m2": 20.5, "resistivity_times_mean_free_path_along_worst_axis_1e-16_ohm_m2": 32.8}, "ground_state": {"method": "r²SCAN", "program": "dft", "energy_above_hull_meV_per_atom": 40, "magnetic_order": "none"}, "notes_on_the_results": {"notes": ["The plasma frequency is 2.52 eV along b, 2.10 at 30° from c and 1.97 at 19° from [101], with a root mean square of 2.21. On their own k-mesh, these sums have 0.96 states per eV and atom at the Fermi level.", "The resistivity times λ is 20.5 × 10⁻¹⁶ Ω m² along b, 30.4 at 19° from c and 32.8 at 19° from the normal to the bc plane, with a harmonic mean of 26.7."]}, "run_times": {"this_property": ["r²SCAN single point with band energies, 7 runs (11 atoms, 144 k-points): from 19 s (bands at 69 k-points) to 74 s (bands at 1,332 k-points) on 16 vCPUs (AMD EPYC), summing to 4.0 min.", "BoltzTraP2, band interpolation and Boltzmann transport, 4 runs (11 atoms, 10 bands): from 3 s (69 irreducible k-points) to 11 s (1,332 irreducible k-points) on 4 vCPUs (AMD EPYC), summing to 21 s.", "Together these used 66 vCPU-minutes."]}}